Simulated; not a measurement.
{"formula": "PdN2F2", "space_group": "C2/m", "property": "refractive index and optical absorption", "method": {"name": "r²SCAN+rVV10 by independent particles, moved to HSE06's gap, without excitons, local fields, phonons or spin–orbit coupling", "program": "dft", "known_error": "In our tests on 54 crystals with direct gaps over 1.2 eV, it missed the refractive index measured below the gap by 3% on average, while Abbe numbers were about a quarter too high, and absorption near the edge was often only half the measured."}, "notes": ["If this gap lies between the filled and the empty d levels of Pd, excitations within that shell can absorb light far below it.", "The onsets share the error of HSE06's gap. We have no test on such crystals, and in our tests on nine compounds of Pd, Pt or Ir without moments, none an oxide, fluoride or chloride, HSE06 missed the measured gap by 0.3 eV on average, either way.", "Coordinates of k are in the reciprocal axes of the conventional cell."], "caution": "Some of these results are doubtful; see the notes after them.", "values": {"refractive_index_at_long_wavelengths": 1.62, "electronic_permittivity": 2.63, "refractive_index_at_589_nm": 1.66, "refractive_index_at_589_nm_by_polarisation": {"at 30° from c": 1.53, "along b": 1.67, "at 30° from a": 1.76}, "birefringence_at_long_wavelengths": 0.213, "birefringence_at_589_nm": 0.238, "abbe_number": 18, "onset_of_direct_absorption_at_1_per_μm_eV": 3.29, "onset_above_band_gap_eV": 0.25, "onset_of_direct_absorption_at_10_per_μm_eV": 3.29, "direct_absorption_at_589_nm_per_μm": 0, "efficiency_of_an_ideal_solar_cell_0.5_μm_thick_by_direct_absorption_percent": 2.1}, "structure": {"cell": {"a": 7.468, "b": 3.037, "c": 6.966, "beta": 90.06}, "sites": [["Pd", "2a", 0, 0, 0], ["N", "4i", 0.0574, 0, 0.4513], ["F", "4i", 0.3711, 0, 0.1271]], "relaxed_in": "r²SCAN+rVV10", "starting_structure": "a calculated one from the Alexandria database"}, "ground_state": {"method": "r²SCAN+rVV10", "program": "dft", "energy_above_hull_meV_per_atom": 128, "magnetic_order": "none"}, "notes_on_the_results": {"notes": ["Every transition is moved up by 1.96 eV, which makes the least direct gap 3.29 eV, as in HSE06. The band gap in HSE06 is 3.04 eV, and without phonons nothing is absorbed between the two.", "The transition across r²SCAN+rVV10's least direct gap, at the zone-boundary point k = (0.5, 0.5, −0.5), is forbidden or nearly so: its Kane energy 2|p|²/m is under 0.01 eV. No transition at that point up to 3.0 eV higher has a mean Kane energy of 1 eV. But absorption is strong just above that gap, so the transition across the least direct gap doesn't describe the edge.", "Some polarisation reaches 1 per μm at 3.29 eV, and at 4.44 eV all of them do, a spread of 1.15 eV. The first polarisation lies along a and the last along b, 90° apart.", "Up to 10 eV, the mean ε₂, smoothed by 0.1 eV, has peaks of 0.30 at 4.5 eV, 4.7 at 7.7 eV and 3.5 at 8.4 eV.", "Sunlight (AM1.5G) offers 1.6 mA/cm² above the band gap of 3.04 eV, of which a film 500 nm thick on a mirror, with no reflection at its front, absorbs 0.8 by direct transitions. With only the radiative loss of a perfect absorber with that gap, a film's efficiency would be 2.1%. That is as uncertain as the absorption near the edge.", "The shift exceeds the gap that it corrects, so the strength of the absorption near the edge is uncertain. Local fields would lower the index and the absorption most for light polarised perpendicular to its chains.", "The remaining notes are on the crystal's structure and ground state.", "The crystal's relaxation began in space group P-1 with 5 atoms in the primitive cell, and ended within 0.03 Å of the higher symmetry of space group C2/m.", "In our tests on compounds of Rh, Ir, Pd, Pt or Au with oxygen or a halogen, so narrow a gap in r²SCAN+rVV10 was typically 45 to 65% narrower than HSE06's, which may itself be too wide."]}, "run_times": {"this_property": ["HSE06 single point with band energies (5 atoms, 216 k-points, bands at 9 k-points): 16 s on 16 vCPUs (AMD EPYC).", "r²SCAN+rVV10 single point with independent-particle optics, 2 runs (5 atoms, 192 k-points): 12 s (1 k-point for the optics, 13 empty bands) and 4.3 min (23 empty bands, k·p interpolation between the k-points) on 4 vCPUs (AMD EPYC).", "Together these used 22 vCPU-minutes."]}}